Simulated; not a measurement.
{"formula": "RbCoRhCl6", "space_group": "C2", "property": "electric field gradients and quadrupole couplings", "method": {"name": "r²SCAN+U+rVV10 (U = 2.3 eV on Co)", "program": "dft", "known_error": "In our tests on 74 crystals, none a known magnet or with a U, 83 quadrupole couplings lay typically 10% from the measured ones, but small ones can be far off, and in four salts with nearly degenerate d orbitals Fe's Mössbauer splittings were mostly 1.6 to 3 times too large."}, "notes": ["The gradients are for atoms at rest. Vzz is the tensor's principal value of largest size. A coupling is the size of eQVzz/h, for the isotope's tabulated quadrupole moment Q (Stone, IAEA, INDC(NDS)-0833, 2021). A site's number counts its element's sites in the structure's order.", "The gradients are those of the magnetic state, whose order, uneven filling of the orbitals or slight distortion can give a site a gradient or an asymmetry that the structure's symmetry forbids. Where it makes a site's atoms differ, the largest is given. An NQR line leaves out the hyperfine field of that order, which would split it.", "The remaining notes are on the crystal's structure and ground state.", "The crystal's structure is within 0.1 Å of space group P312.", "In our tests on five chlorides and bromides, the gap in r²SCAN with a U was up to 1.5 eV too narrow.", "r²SCAN+U+rVV10 can choose the wrong magnetic order, or give one to a crystal that really has none.", "With a U, an order of the d orbitals can distort a crystal far more than it really does."], "caution": "The crystal's structure or ground state is in some doubt; see the notes after the results.", "structure": {"cell": {"a": 6.155, "b": 10.726, "c": 7.357, "beta": 90.02}, "sites": [["Rb", "2a", 0, 0, 0], ["Co", "2b", 0, 0.6672, 0.5], ["Rh", "2b", 0, 0.3341, 0.5], ["Cl", "4c", 0.1348, 0.4947, 0.6847], ["Cl", "4c", 0.1705, 0.184, 0.6838], ["Cl", "4c", 0.1877, 0.8233, 0.6823]], "relaxed_in": "r²SCAN+U+rVV10 (U = 2.3 eV on Co)", "starting_structure": "a calculated one from the Alexandria database"}, "values": {"sites": {"Rb": {"Vzz_1e21_V_per_m2": -4.57, "asymmetry": 0.01, "isotope": "87Rb", "quadrupole_coupling_size_MHz": 14.7, "highest_NQR_line_MHz": 7.37}, "Co": {"Vzz_1e21_V_per_m2": 8.44, "asymmetry": 0.03, "isotope": "59Co", "quadrupole_coupling_size_MHz": 85.8, "highest_NQR_line_MHz": 18.4}, "Rh": {"Vzz_1e21_V_per_m2": 1.04, "asymmetry": 0.16}, "Cl1": {"Vzz_1e21_V_per_m2": 16.3, "asymmetry": 0.77, "Vzz_axis": "towards a neighbouring Rh", "isotope": "35Cl", "quadrupole_coupling_size_MHz": 32.2, "highest_NQR_line_MHz": 17.6}, "Cl2": {"Vzz_1e21_V_per_m2": 16.3, "asymmetry": 0.75, "Vzz_axis": "towards a neighbouring Rh", "isotope": "35Cl", "quadrupole_coupling_size_MHz": 32.2, "highest_NQR_line_MHz": 17.5}, "Cl3": {"Vzz_1e21_V_per_m2": 16.3, "asymmetry": 0.75, "Vzz_axis": "towards a neighbouring Rh", "isotope": "35Cl", "quadrupole_coupling_size_MHz": 32.1, "highest_NQR_line_MHz": 17.5}}}, "ground_state": {"method": "r²SCAN+U+rVV10", "program": "dft", "energy_above_hull_meV_per_atom": 37, "magnetic_order": "ferromagnetic", "kind_of_order_is_decided_in_this_method": false}, "notes_on_the_results": {"notes": ["By Löwdin's projections, Cl1's p orbital along the axis of Vzz holds 1.64 electrons, and the two across it 1.92 each on average; Cl2's p orbital along the axis of Vzz holds 1.64 electrons, and the two across it 1.92 each on average; Cl3's p orbital along the axis of Vzz holds 1.64 electrons, and the two across it 1.92 each on average. These counts move charge from anions to cations, so they compare only between sites with like neighbours, and to about 0.03 electron. In our tests such counts followed large changes of a gradient, but not always those of about 10%.", "The remaining notes are on the crystal's structure and ground state.", "The crystal's relaxation began in space group P312 with 9 atoms in the primitive cell, and didn't keep that symmetry.", "The magnetic order is undecided, since the lowest states are too close to rank with confidence.", "The electrons with a U may settle in several states, and this is the lowest that a search found in this cell."]}, "run_times": {"this_property": ["r²SCAN+U+rVV10 single point with electric field gradients (9 atoms, 180 k-points, spin-polarised): 22 s on 16 vCPUs (AMD EPYC).", "r²SCAN+U+rVV10 single point (9 atoms, 180 k-points, spin-polarised): 23 s on 16 vCPUs (AMD EPYC).", "Together these used 12 vCPU-minutes."]}}